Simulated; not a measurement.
{"formula": "Mg2Sc3TiS8", "space_group": "R-3m", "property": "band gap and magnetic moments under pressure", "method": {"name": "r²SCAN, from cells of slightly less and more volume with the shape and atoms relaxed, at 0 K", "program": "dft", "known_error": "In our tests of r²SCAN on nine mostly stiff crystals without moments, the gap's dE/d ln V was on average 1.0 eV from the measured one and its dE/dP 7 meV per GPa, though a soft crystal's error per GPa can be many times that, and those tests say nothing of a magnet's slopes."}, "notes": ["The remaining notes are on the crystal's structure and ground state.", "r²SCAN can choose the wrong magnetic order, or give one to a crystal that really has none."], "caution": "Some of these results are doubtful; see the notes after them.", "structure": {"cell": {"a": 7.519, "c": 18.199}, "sites": [["Mg", "6c", 0, 0, 0.3752], ["Sc", "9d", 0.5, 0, 0.5], ["Ti", "3a", 0, 0, 0], ["S", "6c", 0, 0, 0.242], ["S", "18h", 0.1547, 0.8453, 0.0833]], "relaxed_in": "r²SCAN", "starting_structure": "a calculated one from the Materials Project"}, "values": {"gap_slope_with_pressure_meV_per_GPa": -25.8, "gap_slope_with_log_volume_eV": 1.99, "least_direct_gap_slope_with_log_volume_eV": 0.91, "log_moment_slope_with_log_volume": 0.22, "hydrostatic_bulk_modulus_GPa": 77.1}, "ground_state": {"method": "r²SCAN", "program": "dft", "energy_above_hull_meV_per_atom": 23, "band_gap_eV": 0.17, "magnetic_order": "ferromagnetic", "kind_of_order_is_decided_in_this_method": false}, "notes_on_the_results": {"notes": ["With 1% less and more volume (steps of 0.01 in ln V), and the shape and atoms relaxed, in the same magnetic order, the pressure changes by +0.79 and −0.76 GPa, which is a bulk modulus of 77.1 GPa. Each 1% of volume changes a by 0.32% and c by 0.35%.", "The r²SCAN gap changes by −20 meV when squeezed and by +20 meV when stretched, so dE/d ln V is 1.99 eV and dE/dP is −25.8 meV per GPa.", "The least direct gap changes by −9 meV when squeezed and by +9 meV when stretched, so its dE/d ln V is 0.91 eV and its dE/dP is −11.8 meV per GPa.", "The integral of the spin density's size, which is 0.09 μB per atom, changes by −0.22% when squeezed and by +0.22% when stretched, so d ln m/d ln V is 0.22. The net moment doesn't change.", "A slope of under 1 eV in the volume is within the method's error, so even its sign is unsure.", "The remaining notes are on the crystal's structure and ground state.", "The magnetic order is undecided, since the lowest states are too close to rank with confidence.", "The gap depends on the order: in r²SCAN and on the same k-points, another state, with opposed spins and no net moment, has a gap that is 0.11 eV wider.", "Calculated moments can open a gap as narrow as this crystal's in one that is really a metal, as r²SCAN's do in TaSe₂, though a real gap may also be wider."]}, "run_times": {"this_property": ["r²SCAN relaxation in a fixed cell, 5 runs (14 atoms, 5×5×5 k-mesh, spin-polarised): from 8 s (1 step) to 21 s (4 steps) on 16 vCPUs (AMD EPYC), summing to 69 s.", "r²SCAN single point with band energies, 3 runs (14 atoms, 5×5×5 k-mesh, bands at 62 k-points, spin-polarised): 13 to 19 s each on 16 vCPUs (AMD EPYC), summing to 46 s.", "Together these used 31 vCPU-minutes."]}}